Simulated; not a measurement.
{"material": "amorphous Hf₉₃Al₇ oxynitride with 31% N", "nominal_atomic_percent": {"Al": 2.59, "Hf": 34.43, "N": 19.52, "O": 43.46}, "how_its_cells_were_made": "The learned potential PET-MAD-S 1.6 cooled 6 melts of about 99 atoms (starting temperature 4200 to 4500 K) at 93 to 99 K/ps, with its pressure corrected to DFT's, to 45% of their starting temperature, and then to 300 K in a few ps. VASP, in r²SCAN+rVV10 without spin, then relaxed each glass's atoms and volume at 0 K. Springs kept the hot anions from pairing. So fast a quench leaves more disorder than a real glass has, and the composition may really crystallise or unmix.", "cells": 6, "density": {"method": "The volume that VASP's r²SCAN+rVV10 gave after the learned potential's quench.", "known_error": "It was 4% from the measured density (root mean square) in 45 oxide glasses and dense films.", "g_per_cm3": 9.65}, "thermal_conductivity": {"method": "Calculated by the harmonic theory of Allen and Feldman, in r²SCAN+rVV10 without spin, by our plane-wave PAW DFT code. That relaxed each cell's atoms again at its volume, to 0.003 eV/Å, and found its force constants by perturbation theory, at 500 eV and Γ. They were interpolated to 4×4×4 wavevectors, with the long-ranged forces of the Born charges. A mode's diffusivity sums its couplings to the others by the heat flux, and we gave that sum's delta function a Gaussian's standard deviation of 1.1 to 1.2 meV, which is four spacings of the lower half of the modes. The modes have Bose–Einstein statistics, and the structure is frozen at every temperature. Anharmonicity, the long free paths of sound waves, any electrons' heat and a film's interfaces are left out.", "known_error": "It usually reads low, and it failed its check on films. For about 55 bulk oxide glasses at room temperature, it gave a median 0.8 of the measured value, and 0.65 to 1.1 for eight in ten. About a quarter of those were measured as diffusivities, which we multiplied by our own heat capacities. For 19 oxide and nitride films the median was 0.8 too, but that range was 0.5 to 1.6, and it predicted the changes between one laboratory's films no better than assuming none. In–Zn and In–Ga–Zn oxides read 0.45 to 0.75, and no oxide of Hf or Zr could be checked. Other temperatures are nearly unchecked, and the cold values can be much lower still, as Si₃N₄'s was at 100 K.", "numerical_tests": "In tests on three to fourteen oxide cells each, other k-points, a higher cutoff or HSE06 moved the value at 300 K by under 2%. Twice the atoms moved Al₂O₃'s by 2%, and SiO₂'s by −1 ± 8%. VASP's force constants, with our own sum, agreed within 3% in two cells.", "cautions": ["Some of these results are doubtful; see the notes after them."], "at_300_k_w_per_m_k": 0.836, "its_standard_error_over_the_cells": 0.01, "by_cell_at_300_k_w_per_m_k": {"1": 0.808, "2": 0.831, "3": 0.839, "4": 0.887, "5": 0.804, "6": 0.846}, "thermal_diffusivity_at_300_k_mm2_per_s": 0.332, "by_temperature_w_per_m_k": {"100 K": 0.412, "150 K": 0.563, "200 K": 0.682, "250 K": 0.771, "300 K": 0.836, "400 K": 0.918, "500 K": 0.964, "600 K": 0.992}, "notes_on_the_results": {"cautions": ["In cells 4 and 6, the Bragg reflections are near or over our limit for a glass, so there may be some crystalline order.", "In cell 4, some interpolated modes away from Γ are imaginary, and are left out.", "In cell 4, halving or doubling the Gaussian changes the value at 100 K by 15%."]}}, "minimum_thermal_conductivity": {"method": "Cahill and Pohl's formula, for comparison, with the speeds of sound from Voigt's averages of VASP's r²SCAN+rVV10 elastic constants. For those a learned potential proposed how the ions follow a strain.", "known_error": "For about 75 oxides and nitrides, the value at 300 K was a median 1.0 times the measured one, and 0.7 to 1.6 for eight in ten. Such cells' Young's moduli average about a fifth under the measured ones, so the speeds are probably a tenth low.", "longitudinal_and_transverse_speeds_km_per_s": [4.91, 2.58], "at_300_k_w_per_m_k": 0.94, "at_high_temperature_w_per_m_k": 1.0}, "thermodynamics": {"method": "Our harmonic sums over the same r²SCAN+rVV10 modes of our DFT code, at constant volume.", "known_error": "They weren't checked against measurements. They leave out anharmonicity, expansion, the glass transition and the configurational entropy.", "heat_capacity_j_per_g_k": {"100 K": 0.111, "150 K": 0.163, "200 K": 0.205, "250 K": 0.237, "300 K": 0.261, "400 K": 0.291, "500 K": 0.309, "600 K": 0.32}, "vibrational_entropy_at_300_k_j_per_k_and_mole_of_atoms": 20.2, "zero_point_energy_mev_per_atom": 69.0}, "vibrations": {"method": "Our sums over the same harmonic r²SCAN+rVV10 modes and Allen–Feldman diffusivities of our DFT code, with the cells pooled. A participation ratio is 1 where all atoms share a mode's energy equally.", "known_error": "They weren't checked against measurements. In four cells of various glasses, VASP's wavenumbers agreed within about 5 cm⁻¹ (root mean square). So small a cell describes the lowest band poorly, and overstates a localised mode's participation ratio.", "columns": ["per cent of the modes", "their mean diffusivity in mm²/s", "per cent of the conductivity at 300 K", "their mean participation ratio at Γ", "per cent of the infrared intensity at Γ, by the Born charges of every cell"], "by_wavenumber_per_cm": {"0 to 50": [1.8, 0.835, 5.9, 0.17, 0.1], "50 to 100": [8.7, 0.448, 15.4, 0.23, 0.7], "100 to 150": [11.1, 0.382, 16.5, 0.25, 1.4], "150 to 200": [9.0, 0.338, 11.6, 0.3, 2.9], "200 to 250": [7.3, 0.228, 6.1, 0.32, 5.1], "250 to 300": [5.5, 0.235, 4.5, 0.3, 12.0], "300 to 350": [6.3, 0.295, 6.1, 0.3, 15.4], "350 to 400": [6.3, 0.313, 6.1, 0.31, 11.6], "400 to 450": [6.5, 0.325, 6.1, 0.32, 10.7], "450 to 500": [6.9, 0.317, 5.8, 0.31, 10.7], "500 to 550": [6.6, 0.297, 4.8, 0.3, 8.9], "550 to 600": [5.7, 0.286, 3.6, 0.28, 6.7], "600 to 650": [4.5, 0.283, 2.6, 0.27, 5.0], "650 to 700": [4.1, 0.298, 2.2, 0.26, 2.7], "700 to 750": [3.7, 0.274, 1.6, 0.23, 2.1], "750 to 800": [3.1, 0.195, 0.9, 0.16, 2.0], "800 to 850": [2.1, 0.122, 0.3, 0.09, 1.2], "850 to 900": [0.5, 0.06, 0.0, 0.03, 0.5], "900 to 950": [0.2, 0.037, 0.0, 0.03, 0.3]}}, "dielectric_response": {"method": "Perturbation theory in r²SCAN+rVV10 by our DFT code, on a shifted 2×2×2 mesh, with the ions' part from the harmonic modes at Γ. One soft mode can dominate that part in a cell, so these are medians over every cell.", "known_error": "These weren't themselves checked against measurements. In 356 oxide cells both constants were a median 2% above those of a method in VASP, whose static constant erred by about 25% against measured oxides. That one was 1.6 to 1.8 times too high for five of nine films with much La or Zr, and only 0.4 to 0.6 of the four highest measured constants, those of Nb₂O₅, SrTa₂O₆, LaLuO₃ and a bismuth borate.", "electronic_dielectric_constant": 5.37, "static_dielectric_constant": 22.7, "mean_born_charges_e": {"Al": 3.0, "Hf": 4.9, "N": -3.22, "O": -2.62}}, "run_times": ["r²SCAN+rVV10 relaxation, perturbation theory with a field and Allen–Feldman sums in our DFT code, 6 runs (97 to 103 atoms): 540 to 1,047 s each on 16 vCPUs (AMD EPYC)."]}